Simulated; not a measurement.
{"fragment": "H", "formula": "H", "covered_by": "Al(CH3)*, 8 in the cell, or 4.9 a nm²", "face": "NiAl(110)", "about": "Part of a network of reactions for the thermal atomic layer deposition of NiAl on itself. The slab was cut from the crystal at rev-vdW-DF2's lattice (a = 2.881 Å), and is 6.2 Å thick, with its lowest 50% of atoms held and Al and Ni outermost. In rev-vdW-DF2 it had the lowest surface energy of 8 endings of 5 low-index faces that aren't polar, each in its smallest cell, at chemical potentials midway between those of the film's equilibria with its two neighbouring solids. In rev-vdW-DF2's tests of this slab with Cl, CO and an adatom, a finer k-mesh than the energies' moved an energy of adsorption by up to 0.02 eV (1.2%), a wider cell (where the site was the same) by 0.01 eV (1.1%), and more held layers by 0.04 eV (2.9%), where the percentages are of those energies' mean size.", "method": "Plane-wave PAW DFT in our DFT code. rev-vdW-DF2 made the structures and vibrations, from starts that learned potentials proposed, and r²SCAN+rVV10, optB88-vdW and RPBE are single points on those structures. optB88-vdW is close kin to rev-vdW-DF2, so their agreement shows little. RPBE has no dispersion, so it binds large fragments too weakly, to the slab and to each other. A star marks what is adsorbed. Energies are electronic, with no zero-point energy unless they say so. PET-MAD ran with D3 dispersion. The slab is Al56Ni56, with its lowest 56 atoms held, in a cell of 1.64 nm² by 22.5 Å, with a dipole correction. Its k-mesh is 2×2 shifted for structures and 3×3 for energies, which are extrapolated from a Gaussian smearing of 0.2 eV. Each energy had a search for lower electronic states. rev-vdW-DF2's also tested for a magnet, and the other methods have spin only where it found one. In a bond or a structure the slab's atoms are marked (s) and the layer's (l), and z is from the slab's highest atom under the layer alone. Atoms count as bonded within 1.22 times the sum of their covalent radii plus 0.1 Å, and hollows of different stacking aren't told apart. Wavenumbers are with the slab held still, so by the reduced mass the stretch of a bond to one of its atoms is too low, by up to about half where that atom is much the lighter. The layer is held still too, so the stretch of a heavy atom's bond to one of its light atoms can be several times too low. The layer's copies are spectators, and whatever the equation names is added to them. Every structure has that same count, which stay whole on the slab but are arranged anew, and its energy is taken against the layer alone, as its own search arranged it, which needn't be the lowest way. What is added can squeeze the spectators into the rest of a small cell, which can cost more than on a wide face at this coverage. Only a metal atom that is added, bare or in a complex, may bond to spectators, and not if one of its ligands is their like. Any other bond to one counts as another species, and so as another step. Whether such a layer would form, or last at a process's temperature, isn't tested here.", "the_layer_alone_in_rev-vdW-DF2": {"copies_by_their_bonds": {"Al to 2 Al and 2 Ni": 8}}, "known_errors": ["Against 9 binding energies of H, O and small molecules on Ru, Rh and Ir, derived from measurements, the mean absolute error was 0.33 eV (29% of the mean size) in rev-vdW-DF2, 0.49 (43%) in r²SCAN+rVV10, 0.33 (29%) in optB88-vdW and 0.29 (25%) in RPBE. In rev-vdW-DF2, all of them were too strong. RPBE's error is mostly that of NH₃ and two alkanes, which it binds too weakly or not at all. In rev-vdW-DF2, 7 differences between them of over 0.2 eV (0.61 on average) were 25% off, and 100% had the right sign. So rev-vdW-DF2 missed our pass mark (0.2 eV and 25%, with differences under 50% off and 85% right in sign). Trends between faces are barely tested. No measured case had a halogen, a precursor or a large ligand, or was on Mo or a compound.", "That check is of clean faces. Among spectators only two values were checked, water's binding among O on Ru and CO's barrier to burning among O on Rh (with 0.44 of a layer, against the measured 0.5), and the mean absolute error was 0.18 eV (20% of the mean size) in rev-vdW-DF2, 0.33 (37%) in r²SCAN+rVV10, 0.18 (21%) in optB88-vdW and 0.27 (30%) in RPBE. These are too few for a pass.", "A lower arrangement may exist. A fragment that is no step's reactant has seldom had such a start.", "Of 161 random states and tops on covered faces, a search twice as long from another seed found one lower by over 0.1 eV for 29 (18%), by 1.12 eV at most, and only a higher one for 25. It found one for 1 of the 2 that had none.", "In 14 random cases with no spin in the narrower cells, VASP's r²SCAN+rVV10 gave the saddles' heights over their two ends within 0.008 eV of this program's on average (1.0% of their mean size), and 0.04 eV at worst."], "search": "The learned potential PET-MAD relaxed 70 starts, and then 48 changes to the lowest. Some were set aside, as a spectator broke up (8 starts); it bonded to a spectator (1 start). Another learned potential relaxed the lowest again. DFT relaxed 4 of the proposed structures.", "reaction": "0.5 H2(g) → H*", "its_energy_eV": {"covered": {"rev-vdW-DF2": -0.21, "r²SCAN+rVV10": -0.32, "optB88-vdW": -0.15, "RPBE": -0.01, "range": "0.31 eV, 180% of their mean size (0.17 eV without RPBE)", "signs": "too near zero to tell"}, "clean": {"rev-vdW-DF2": -0.31, "r²SCAN+rVV10": -0.45, "optB88-vdW": -0.25, "RPBE": -0.18}}, "rise_from_the_clean_face_eV": {"rev-vdW-DF2": 0.09, "r²SCAN+rVV10": 0.13, "optB88-vdW": 0.1, "RPBE": 0.17, "range": "0.08 eV, 65% of their mean size (0.04 eV without RPBE)", "signs": "agree"}, "in_rev-vdW-DF2": {"bonded": "H to 1 Al and 2 Ni", "bonded_on_the_clean_face": "H to 1 Al and 2 Ni", "bonds_to_the_slab_Å": {"H1–Ni(s)": [1.71, 1.71], "H1–Al(s)": [2.02]}, "bader_charge_e": -0.41, "work_function_eV": {"the_layer_alone": 4.13, "with_it": 4.15}, "wavenumbers_cm-1": "370 960 1063", "to_the_nearest_spectators_Å": ["H1–Al(l) 4.03", "H1–Al(l) 4.45", "H1–Al(l) 5.06"], "structure_Å": "H1 0.00 0.00 0.70; Al(s) 1.05 -1.49 -0.16; Ni(s) -1.24 -0.63 -0.28; Ni(s) 0.99 0.99 -0.28; Al(l) 2.11 -3.27 1.76; Al(l) -2.36 3.62 1.76; Al(l) 4.75 -1.39 1.73"}, "notes": ["Some of the clean face's values are from a cell of another width."], "run_times": ["a search for a fragment's layers with the learned potential PET-MAD (212 atoms): 3,991 s on 16 vCPUs (AMD EPYC).", "anneals by molecular dynamics, and relaxations with a learned potential, and not DFT (152 atoms): 133 s on one shared H100.", "relaxations with a learned potential, and not DFT, 2 runs (152 to 153 atoms): 1 to 2 s each on one shared H100.", "rev-vdW-DF2 relaxation of a slab in our DFT code, 9 runs (152 to 153 atoms): 136 to 1,719 s each on 16 vCPUs (AMD EPYC, Intel Xeon).", "rev-vdW-DF2 single point on a slab in our DFT code, with a search for lower electronic states, 4 runs (152 to 153 atoms): 68 to 879 s each on 16 vCPUs (AMD EPYC, Intel Xeon).", "a search for a fragment's poses with the learned potential PET-MAD (113 atoms): 78 s on 16 vCPUs (Intel Xeon).", "a search for a fragment's poses among spectators with the learned potential PET-MAD (153 atoms): 537 s on 16 vCPUs (AMD EPYC).", "r²SCAN+rVV10 single point on a slab in our DFT code, with a search for lower electronic states, 2 runs (152 to 153 atoms): 264 to 437 s each on 16 vCPUs (AMD EPYC, Intel Xeon).", "optB88-vdW single point on a slab in our DFT code, with a search for lower electronic states, 2 runs (152 to 153 atoms): 68 to 117 s each on 16 vCPUs (AMD EPYC, Intel Xeon).", "RPBE single point on a slab in our DFT code, with a search for lower electronic states, 2 runs (152 to 153 atoms): 51 to 55 s each on 16 vCPUs (AMD EPYC).", "rev-vdW-DF2 force constants of an adsorbate by finite differences in our DFT code (153 atoms): 401 s on 16 vCPUs (Intel Xeon)."]}